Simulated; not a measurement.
{"material": "amorphous Si₁₆Se₈₄", "family": "selector and phase-change alloys", "design": {"base": "Se", "second": "Si", "second_percent": 16, "third": null, "third_percent": 0, "fourth": null, "fourth_percent": 0}, "nominal_atomic_percent": {"Se": 84.0, "Si": 16.0}, "method": "A learned potential (a NEP) cooled 6 melts of about 100 atoms (starting temperature 1200 K) at 0.7 K/ps, under 0.3 GPa, and another, PET-MAD, annealed them. r²SCAN+rVV10 then relaxed each glass's atoms and volume at 0 K. The melts were cooled under a load, which was chosen to bring six trial glasses near their measured densities. So fast a quench leaves more disorder than a real glass has, and the composition may really crystallise or unmix. VASP then calculated the cells in r²SCAN+rVV10 at one k-point, without spin. A cell counts as relaxed if no force is over 0.15 eV/Å. A learned potential proposes how the ions follow a strain or a field, and directions in which it slides are pinned. That can leave one cell's modulus a fifth too high. The moduli are Voigt's averages, an upper bound. Neighbours are counted within 0.4 Å of the sum of their covalent radii but not across four-membered rings, and their means are over the atoms. The mean bond length averages each kind of bond's median. The formation energy is from the elements' crystals and molecules, whose runs had their own cutoff and k-meshes, with no correction. The electrons' responses are plain r²SCAN's. The spectrum is of independent electrons on a finer mesh, with the empty bands raised by HSE06's shift. Tauc's line is fitted where α is 100,000 to 400,000 per cm. The index is at 1550 nm, from that spectrum alone. The index leaves out the defects' absorption, below the Tauc gap or under 0.25 eV in r²SCAN. A nearly gapless cell's index can be a fifth from the others'.", "check_against_measurements": {"summary": "Against measurements on chalcogenide films and glasses, this method's mean error, and its root-mean-square error in a change, were: density 3% low and 4% (32 cases, and 1 with no value); Young's modulus 14% low and 20% (32 cases); index 7% high and 11% (18 cases); dielectric constant κ 4% high and 24% (8 cases, and 2 with no value); Tauc gap 22% low and 29% (27 cases). Over amorphous materials of all sorts, they were 1% high and 2% for 50 bond lengths, and 1% high and 13% for 53 coordination numbers. Between like materials the Tauc gap did no better than predicting no change. There were too few cases to judge dielectric constant κ. No formation energy or thermal conductivity was compared.", "properties": {"density": {"bar": "met", "least_change_taken_as_resolved": "10%"}, "Young's modulus": {"bar": "missed, with an error in a change of 20%, against a bar of 13% and 44% for predicting no change", "least_change_taken_as_resolved": "22%"}, "refractive index": {"bar": "missed, with an error in a change of 11%, against a bar of 3.5% and 22% for predicting no change", "least_change_taken_as_resolved": "13%"}, "mean bond length": {"bar": "missed, with an error in a change of 2.7% among films, against a bar of 2% and 22% for predicting no change", "least_change_taken_as_resolved": "4%"}, "mean coordination number": {"bar": "missed, with an error in a change of 13% (15% among films), against a bar of 10% and 69% for predicting no change", "least_change_taken_as_resolved": "17%"}}, "failed": {"Tauc gap, between like materials": "an error in a change of 29%, against a bar of 9% and 24% for predicting no change"}}, "remarks": ["Tauc's line is fitted to the cells' mean r²SCAN spectrum of independent electrons, raised by that much, where α is 100,000 to 400,000 cm⁻¹."], "density_g_per_cm3": {"mean": 3.725, "standard_error": 0.031, "cells": 6}, "youngs_modulus_gpa": {"mean": 10.685, "standard_error": 0.738, "cells": 6}, "refractive_index": {"mean": 2.346, "standard_error": 0.032, "cells": 4}, "static_dielectric_constant": {"mean": 6.597, "standard_error": 0.208, "cells": 4}, "tauc_gap_ev": {"mean": 1.651, "standard_error": 0.069, "cells": 4}, "mean_coordination": {"mean": 2.323, "standard_error": 0.003, "cells": 6}, "mean_bond_length_angstrom": {"mean": 2.322, "standard_error": 0.002, "cells": 6}, "formation_energy_ev_per_atom": {"mean": -0.15, "standard_error": 0.003, "cells": 6}, "reuss_lower_bound_on_youngs_modulus_gpa": 8.857, "neighbours": {"Se": {"Se": {"number": 1.242, "median_distance_angstrom": 2.361}, "Si": {"number": 0.762, "median_distance_angstrom": 2.29}}, "Si": {"Se": {"number": 4.0, "median_distance_angstrom": 2.29}}}, "spectrum": {"note": "Near and below the gap it includes the defect states that so fast a quench leaves.", "photon_energy_ev": [0.7, 1.2, 1.7, 2.2, 2.7, 3.2, 3.7, 4.2, 4.7], "epsilon_2": [0.0, 0.0, 0.1, 0.898, 2.438, 3.878, 4.75, 5.371, 5.249]}, "notes_on_the_results": {"remarks": ["HSE06's highest filled and lowest empty levels at Γ, which may be a defect's, lie 2.13, 2.31, 1.70, 2.04 eV apart in the cells. It puts the six levels on each side of the gap 0.66 eV further apart, on average, than r²SCAN does.", "The cells' own indices are 2.320, 2.273, 2.423, 2.365, and those cells' mean density is 3.754 g/cm³."]}, "run_times": ["melt and quench on a learned NEP in LAMMPS, and an anneal on PET-MAD-S 1.6, 6 runs (100 atoms): 663 to 718 s each on 4 vCPUs (Intel Xeon).", "r²SCAN+rVV10 relaxation in VASP, 6 runs (100 atoms): 572 to 1,681 s each on 16 vCPUs (AMD EPYC, Intel Xeon).", "r²SCAN response to a field in VASP, 4 runs (100 atoms): 1,222 to 3,058 s each on 16 vCPUs (AMD EPYC, Intel Xeon).", "r²SCAN+rVV10 force constants in VASP, 4 runs (100 atoms): 695 to 868 s each on 16 vCPUs (AMD EPYC, Intel Xeon).", "r²SCAN+rVV10 elastic constants in VASP, 6 runs (100 atoms): 772 to 1,872 s each on 16 vCPUs (AMD EPYC, Intel Xeon).", "HSE06 levels in VASP, 4 runs (100 atoms): 186 to 275 s each on 16 vCPUs (AMD EPYC).", "r²SCAN optical spectrum in VASP, 4 runs (100 atoms): 591 to 948 s each on 16 vCPUs (AMD EPYC)."]}